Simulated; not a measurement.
{"formula": "Ni9GaB8", "space_group": "Cmcm", "property": "electric field gradients and quadrupole couplings", "method": {"name": "r²SCAN", "program": "our DFT code", "known_error": "In our tests on 74 crystals, 83 quadrupole couplings of various elements lay typically 10% from the measured ones, and within 25% four times in five, though small ones can be far off."}, "notes": ["The gradients are for atoms at rest. Vzz is the tensor's principal value of largest size. A coupling is the size of eQVzz/h, for the isotope's tabulated quadrupole moment Q (Stone, IAEA, INDC(NDS)-0833, 2021). A site's number counts its element's sites in the structure's order.", "The gradient at Ni1, Ni2, Ni3 and Ni4 is less sure than the known error says. In our repeats of gradients over 0.3 × 10²¹ V/m² that passed our other checks, our DFT code's and VASP's sizes differed by over a quarter at 17 of 48 sites of Ni and 12 of 44 of Ir, against 4% of all others."], "values": {"sites": {"Ni1": {"Vzz_1e21_V_per_m2": 5.34, "asymmetry": 0.37, "isotope": "61Ni", "quadrupole_coupling_size_MHz": 20.9, "highest_NQR_line_MHz": 10.7}, "Ni2": {"Vzz_1e21_V_per_m2": -2.49, "asymmetry": 0.3, "isotope": "61Ni", "quadrupole_coupling_size_MHz": 9.76, "highest_NQR_line_MHz": 4.95}, "Ni3": {"Vzz_1e21_V_per_m2": -2.82, "asymmetry": 0.08, "isotope": "61Ni", "quadrupole_coupling_size_MHz": 11.0, "highest_NQR_line_MHz": 5.53}, "Ni4": {"Vzz_1e21_V_per_m2": -3.06, "asymmetry": 0.43, "isotope": "61Ni", "quadrupole_coupling_size_MHz": 12.0, "highest_NQR_line_MHz": 6.17}, "Ga": {"Vzz_1e21_V_per_m2": 3.05, "asymmetry": 0.16, "Vzz_axis": "along b", "isotope": "69Ga", "quadrupole_coupling_size_MHz": 12.6, "highest_NQR_line_MHz": 6.34}, "B1": {"Vzz_1e21_V_per_m2": -0.6, "asymmetry": 0.37, "isotope": "11B", "quadrupole_coupling_size_MHz": 0.586, "highest_NQR_line_MHz": 0.299}, "B2": {"Vzz_1e21_V_per_m2": 0.58, "asymmetry": 0.74, "isotope": "11B", "quadrupole_coupling_size_MHz": 0.568, "highest_NQR_line_MHz": 0.309}, "B3": {"Vzz_1e21_V_per_m2": 1.17, "asymmetry": 0.37, "isotope": "11B", "quadrupole_coupling_size_MHz": 1.15, "highest_NQR_line_MHz": 0.589}, "B4": {"Vzz_1e21_V_per_m2": -0.68, "asymmetry": 0.22, "isotope": "11B", "quadrupole_coupling_size_MHz": 0.665, "highest_NQR_line_MHz": 0.335}}}, "structure": {"cell": {"a": 7.078, "b": 8.061, "c": 10.685}, "sites": [["Ni", "4a", 0, 0, 0], ["Ni", "8f", 0, 0.2907, 0.0813], ["Ni", "8g", 0.2203, 0.8304, 0.25], ["Ni", "16h", 0.1911, 0.4296, 0.6144], ["Ga", "4c", 0, 0.0903, 0.25], ["B", "4c", 0, 0.435, 0.25], ["B", "4c", 0, 0.6491, 0.25], ["B", "8f", 0, 0.2208, 0.6186], ["B", "16h", 0.2124, 0.1701, 0.5512]], "relaxed_in": "r²SCAN", "starting_structure": "a calculated one from the Materials Project"}, "ground_state": {"method": "r²SCAN", "program": "our DFT code", "energy_above_hull_meV_per_atom": 26, "magnetic_order": "none"}, "notes_on_the_results": {"notes": ["By Löwdin's projections, Ga's p orbital along the axis of Vzz holds 0.69 electrons, and the two across it 0.83 each on average. These counts move charge from anions to cations, so they compare only between sites with like neighbours, and to about 0.03 electron. In our tests an imbalance of under 0.2 electron followed the gradient poorly.", "At Ni1, Ni2, Ni3, Ni4, B1, B2, B3 and B4, a coarser mesh of k-points may change the gradient by up to a quarter, or by 0.04 × 10²¹ V/m² where it is small."]}, "run_times": {"this_property": ["Our DFT code, r²SCAN single point with electric field gradients, 2 runs (36 atoms): 29 s (180 k-points) and 56 s (400 k-points) on 16 vCPUs (AMD EPYC).", "Our DFT code, r²SCAN single point (36 atoms, 288 k-points): 54 s on 16 vCPUs (AMD EPYC).", "Together these used 37 vCPU-minutes."]}}